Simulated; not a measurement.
{"formula": "ScMgZn2", "space_group": "Cmcm", "property": "relaxed structure and formation energy", "method": {"name": "r²SCAN", "program": "dft", "known_error": "On alloys and other crystals with few anions or none in our tests, it missed measured formation enthalpies by 0.05 eV per atom and volumes by 1.5% on average. Its competing phases and elements may have used any of our builds. Put on one zero, their energies agreed within 0.13 meV per atom in nine of ten, but about one magnetic run in fifty ended in another state."}, "notes": ["The hull is built from a list of measured and predicted phases of these elements, in the same method. Most of those were relaxed by a learned potential and then loosely by DFT, which in a few left the potential's cell as it was.", "In our tests the cohesive energies of 22 transition metals missed by 0.4 eV per atom on average, and a compound carries its elements' errors in proportion.", "The states at the Fermi level are averaged over about 0.1 eV.", "The formation energy is relative to hcp Sc (ferromagnetic in r²SCAN, unlike the real metal; the moments lower that metal by about 40 meV per Sc atom), hcp Mg and hcp Zn."], "values": {"formation_energy_eV_per_atom": -0.28, "energy_above_hull_meV_per_atom": 50, "cohesive_energy_eV_per_atom": 2.45, "band_gap_eV": 0.0, "states_at_fermi_level_per_eV_per_atom": 0.48, "unenhanced_sommerfeld_coefficient_mJ_per_K2_per_mol_of_atoms": 1.12, "density_g_per_cm3": 4.68, "volume_Å3_per_atom": 17.74, "magnetic_order": "none", "dimensions_of_bonding": 3, "is_polar": false, "nearest_neighbours_Å": {"Mg–Zn": 2.75, "Sc–Zn": 2.86}, "neighbours": {"Sc": "8 Zn (2 at 2.86, 4 at 2.90 and 2 at 2.95 Å), 4 Mg (2 at 3.09 and 2 at 3.28 Å) and 2 Sc at 3.36 Å", "Mg": "8 Zn (4 at 2.75, 2 at 2.84 and 2 at 2.95 Å) and 4 Sc (2 at 3.09 and 2 at 3.28 Å)", "Zn": "4 Mg (2 at 2.75, 1 at 2.84 and 1 at 2.95 Å), 4 Sc (1 at 2.86, 2 at 2.90 and 1 at 2.95 Å) and 3 Zn (1 at 2.98 and 2 at 3.01 Å)"}, "shortest_distances_of_other_pairs_Å": {"Mg–Mg": 3.66}, "lowest_mixture_of_other_formulas": [{"formula": "ScZn2", "space_group": "P6/mmm", "share_of_atoms": 0.75, "formation_energy_eV_per_atom": -0.407, "structure_is_by_analogy": true}, {"formula": "Mg", "share_of_atoms": 0.25}], "energy_above_that_mixture_meV_per_atom": 25}, "structure": {"cell": {"a": 6.559, "b": 9.542, "c": 4.536}, "sites": [["Sc", "4c", 0, 0.1301, 0.25], ["Mg", "4c", 0, 0.6503, 0.25], ["Zn", "8g", 0.2731, 0.8966, 0.25]], "relaxed_in": "r²SCAN", "before_relaxation": {"source": "a calculated one from the Open Quantum Materials Database", "space_group": "Cmcm", "cell": {"a": 6.376, "b": 9.766, "c": 4.621}, "sites": [["Sc", "4c", 0, 0.1478, 0.25], ["Mg", "4c", 0, 0.6405, 0.25], ["Zn", "8g", 0.2484, 0.9012, 0.25]]}}, "notes_on_the_results": {"notes": ["DFT reaches this structure both by itself and after a learned potential has taken the relaxation's first steps. No distortion of lower symmetry was looked for, except any that an order of spins or orbitals brings, so the crystal may be unstable against one.", "The crystal lies 50 meV per atom above another structure of this formula, one from the Materials Project in space group Fm-3m. That structure has a formation energy of −0.330 eV per atom and 17.5 Å³ per atom, and is listed with 4 atoms in its primitive cell. On its own mesh of k-points, that structure's gap is zero in r²SCAN.", "No lower state came from starting with parallel or opposed spins."]}, "run_times": {"relaxation_and_ground_state": ["The learned potential PET-MAD, first guess at the structure, which DFT may not use (8 atoms): 12 s on 4 vCPUs (Intel Xeon).", "r²SCAN single point, 9 runs (8 atoms): from 9 s (240 k-points, light settings) to 27 s (240 k-points, spin-polarised, light settings) on 4 vCPUs (Intel Xeon), summing to 2.3 min.", "r²SCAN single point, 4 runs (16 atoms, spin-polarised, light settings): from 6 s (120 k-points) to 17 s (128 k-points) on 16 vCPUs (Intel Xeon), summing to 47 s.", "r²SCAN relaxation, 3 runs (8 atoms): from 6 s (256 k-points, 9 steps) to 13 s (648 k-points, 5 steps) on 16 vCPUs, summing to 29 s.", "r²SCAN relaxation (8 atoms, 96 k-points, 4 steps): 11 s on 4 vCPUs (Intel Xeon).", "r²SCAN single point with band energies (8 atoms, 288 k-points, bands at 257 k-points): 4 s on 16 vCPUs (AMD EPYC).", "Together these used 32 vCPU-minutes."]}}